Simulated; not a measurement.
{"formula": "CoNi7", "space_group": "P-6m2", "property": "plasma frequency and Fermi velocity", "method": {"name": "r²SCAN", "program": "The DFT code and BoltzTraP2 26.3.1", "known_error": "In our tests on 28 metals, its plasma frequencies missed the measured ones by 13% in the median and were mostly too high, most of all in the magnets Fe and FeSn, at 1.7 and 2.6 times the measured."}, "notes": ["BoltzTraP2 interpolated the bands from 480 irreducible k-points. The sums over the Fermi surface are at 300 K, without spin–orbit coupling. The plasma frequency is Drude's, unscreened. All electrons are taken to have one mean free path λ, which isn't calculated. Correlations that make electrons heavier are left out.", "These are the figures of the magnetic order that is given, and can change much with that order.", "The remaining notes are on the crystal's structure and ground state.", "r²SCAN puts the magnetic metals Cr, Fe and Co too low in energy beside many of their compounds, so one that has been made can seem unstable, most of all where that element is among its competing phases.", "r²SCAN can give a metal moments that are too large, or that the real one lacks, and can choose the wrong order."], "caution": "The crystal's structure or ground state is in some doubt; see the notes after the results.", "values": {"plasma_frequency_eV": 6.1, "rms_fermi_velocity_1e5_m_per_s": 3.06, "resistivity_times_mean_free_path_1e-16_ohm_m2": 6.41, "lowest_plasma_frequency_eV": 5.95, "highest_plasma_frequency_eV": 6.18, "resistivity_times_mean_free_path_along_best_axis_1e-16_ohm_m2": 6.21, "resistivity_times_mean_free_path_along_worst_axis_1e-16_ohm_m2": 6.51, "spin_polarisation_of_current_percent": 61}, "structure": {"cell": {"a": 4.915, "c": 4.034}, "sites": [["Co", "1a", 0, 0, 0], ["Ni", "1d", "1/3", "2/3", 0.5], ["Ni", "3j", 0.4999, 0.5001, 0], ["Ni", "3k", 0.8335, 0.1665, 0.5]], "relaxed_in": "r²SCAN", "starting_structure": "a calculated one from the Alexandria database"}, "ground_state": {"method": "r²SCAN", "program": "dft", "energy_above_hull_meV_per_atom": 46, "magnetic_order": "ferromagnetic"}, "notes_on_the_results": {"notes": ["The plasma frequency is 6.18 eV in the ab plane and 5.95 along c, with a root mean square of 6.10.", "The resistivity times λ is 6.51 × 10⁻¹⁶ Ω m² in the ab plane and 6.21 along c, with a harmonic mean of 6.41.", "The mean plasma frequency is 5.47 eV for the majority spin and 2.70 eV for the minority spin, which add in squares. In these sums the two spins have 0.14 and 1.47 states per eV and atom, with root-mean-square velocities of 9.40 and 1.42 × 10⁵ m/s. With one relaxation time, the current's spin polarisation is 61%, in favour of the majority spin.", "The remaining notes are on the crystal's structure and ground state.", "Another structure of this formula, one from Alexandria in space group Fm-3m, lies 35 meV per atom below the crystal."]}, "run_times": {"this_property": ["r²SCAN single point with band energies, 6 runs (8 atoms, 1,200 k-points, spin-polarised): from 20 s (bands at 98 k-points) to 43 s (bands at 320 k-points) on 16 vCPUs (AMD EPYC), summing to 3.2 min.", "BoltzTraP2, band interpolation and Boltzmann transport, 3 runs (8 atoms, 20 bands): from 32 s (216 irreducible k-points) to 50 s (480 irreducible k-points) on 4 vCPUs, summing to 1.9 min.", "Together these used 59 vCPU-minutes."]}}